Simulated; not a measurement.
{"formula": "BaGa2Sn3", "space_group": "P6/mmm", "property": "electric field gradients and quadrupole couplings", "method": {"name": "r²SCAN", "program": "dft", "known_error": "In our tests on 74 crystals, 83 quadrupole couplings of various elements lay typically 10% from the measured ones, and within 25% four times in five, though small ones can be far off."}, "notes": ["The gradients are for atoms at rest. Vzz is the tensor's principal value of largest size. A coupling is the size of eQVzz/h, for the isotope's tabulated quadrupole moment Q (Stone, IAEA, INDC(NDS)-0833, 2021).", "Spin–orbit coupling is left out, which can move the gradients at and beside Sn. In our tests it moved some heavy elements' by next to nothing, and Bi's in Bi₂Se₃ by over half.", "The remaining notes are on the crystal's structure and ground state.", "r²SCAN puts grey tin, the reference for Sn, about 0.1 eV per atom too far below white tin, the metal (against the real difference in Mehl et al., arXiv:2010.07168). So a metal's formation energy can be about 0.1 eV too high for each Sn atom, as our fit to measured intermetallics also finds, with a wide scatter. That changes its energy above the hull only where elemental Sn is a competing phase."], "caution": "Some of these results are doubtful; see the notes after them.", "values": {"sites": {"Ba": {"Vzz_1e21_V_per_m2": 1.89, "asymmetry": 0.0, "isotope": "137Ba", "quadrupole_coupling_size_MHz": 10.8, "highest_NQR_line_MHz": 5.39}, "Ga": {"Vzz_1e21_V_per_m2": -1.46, "asymmetry": 0.0, "Vzz_axis": "along c", "isotope": "69Ga", "quadrupole_coupling_size_MHz": 6.04, "highest_NQR_line_MHz": 3.02}, "Sn": {"Vzz_1e21_V_per_m2": 7.14, "asymmetry": 0.46}}}, "structure": {"cell": {"a": 6.483, "c": 4.664}, "sites": [["Ba", "1a", 0, 0, 0], ["Ga", "2c", "1/3", "2/3", 0], ["Sn", "3g", 0.5, 0, 0.5]], "relaxed_in": "r²SCAN", "starting_structure": "a calculated one from the Alexandria database"}, "ground_state": {"method": "r²SCAN", "program": "dft", "energy_above_hull_meV_per_atom": 193, "magnetic_order": "none"}, "notes_on_the_results": {"notes": ["At Ga, a coarser mesh of k-points changes the gradient by 9%.", "By Löwdin's projections, Ga's p orbital along the axis of Vzz holds 0.64 electrons, and the two across it 0.62 each on average. These counts move charge from anions to cations, so they compare only between sites with like neighbours, and to about 0.03 electron. In our tests an imbalance of under 0.2 electron followed the gradient poorly.", "At Ba and Sn, a coarser mesh of k-points may change the gradient by up to a quarter, or by 0.04 × 10²¹ V/m² where it is small."]}, "run_times": {"this_property": ["r²SCAN single point with electric field gradients (6 atoms, 3,042 k-points): 19 s on 16 vCPUs (Intel Xeon).", "r²SCAN single point with electric field gradients (6 atoms, 1,400 k-points): 20 s on 4 vCPUs (Intel Xeon).", "r²SCAN single point (6 atoms, 704 k-points): 10 s on 4 vCPUs (Intel Xeon).", "Together these used 7.1 vCPU-minutes."]}}